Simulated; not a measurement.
{"formula": "ZnGa2O4", "space_group": "Fd-3m", "property": "the electronic and static permittivities, Born charges and optical vibrations at Γ", "method": {"name": "the dielectric response, starting from the crystal as relaxed in B3LYP", "program": "our DFT code", "run_in": "B3LYP", "as_run": ["Our DFT code calculated the response to a field and the vibrations at Γ by perturbation theory in B3LYP, for the relaxed crystal."], "by_quantity": ["birefringence: B3LYP, of the electrons alone, at long wavelengths; in size", "refractive index: B3LYP, of the electrons alone, at long wavelengths"], "in_general": "Perturbation theory gives the electronic permittivity and, except in most magnets, the Born charges. Where it can't take the ground state's functional, another stands in. Harmonic vibrations give the ions' part. Against measurements, r²SCAN's electronic permittivity was typically 5% off (HSE06's 2%), at worst 31% high or 66% low, and the top frequency 3%. Across 120 crystals, r²SCAN's static permittivity was typically 4% off below 20, and 21% above. Our DFT code gives the electrons' response and force constants. A repeat uses VASP. Our own scripts take slopes where runs give only forces or Berry phases, impose symmetry and sum rules, find the modes, and apply Gonze and Lee's formulas."}, "notes": ["Our DFT code calculated the response to a field and the vibrations at Γ by perturbation theory in B3LYP, for the relaxed crystal."], "structure": {"origin_choice": 2, "cell": {"a": 8.41}, "sites": [["Zn", "8a", 0.125, 0.125, 0.125], ["Ga", "16d", 0.5, 0.5, 0.5], ["O", "32e", 0.2621, 0.2621, 0.2621]], "relaxed_in": "B3LYP", "starting_structure": "a calculated one from the Materials Project"}, "values": {"electronic_permittivity": 3.7, "static_permittivity": 11.1, "refractive_index": 1.922, "birefringence": 0, "lowest_optical_vibration_at_Γ_in_cm⁻¹": 131, "highest_vibration_at_Γ_without_the_longitudinal_shift_in_cm⁻¹": 698, "highest_vibration_at_Γ_with_the_longitudinal_shift_in_cm⁻¹": 698}, "notes_on_the_results": {"notes": ["Electronic permittivity ε∞, with the ions held: 3.70. Well below the gap and above the vibrations, the mean gives a refractive index of 1.922.", "Born charges in e, as means over directions: Zn +2.27, Ga +3.13 (principal values +2.85, +2.85 and +3.70), O −2.13 (principal values −2.38, −2.01 and −2.01).", "Static permittivity, with the ions free and the cell held: 11.1. Of the 7.43 that the ions add to the mean, 4.50 comes from the vibration at 380 cm⁻¹ (kinetic energy 61% O and 38% Ga) and 2.32 from that at 319 cm⁻¹ (65% Ga, 18% Zn and 16% O). The lowest vibration that adds 0.1 or more is at 174 cm⁻¹ (55% Zn and 38% Ga), and adds 0.23. The polar vibrations' mean frequency, weighted by what each adds and taken over inverse squares, is 344 cm⁻¹.", "Optical vibrations at Γ, without the longitudinal shift, in cm⁻¹: 131 (×3), 174* (×3), 183 (×3), 212 (×2), 313 (×3), 319* (×3), 354 (×2), 380* (×3), 399, 404 (×3), 441 (×3), 535* (×3), 545 (×2), 597 (×3), 681, 698. Those marked * are infrared-active. The lowest one's kinetic energy is 96% Ga, and the highest one's 100% O. With the field that a long polar wave brings, the polar vibrations reach 659 cm⁻¹ at most, so the highest frequency is still the 698 of one that isn't polar."]}, "run_times": {"this_calculation": ["Our DFT code, B3LYP DFPT Γ-point phonons with their ground state (14 atoms, 4×4×4 k-mesh): 10 min on 16 vCPUs (Intel Xeon).", "Our DFT code, B3LYP single point (14 atoms, 16 k-points): 5 s on 16 vCPUs (Intel Xeon).", "Our DFT code, B3LYP DFPT permittivity and Born charges with their ground state, 2 runs (14 atoms): 51 s (16 k-points) and 1.8 min (4×4×4 k-mesh) on 16 vCPUs (Intel Xeon).", "Together these used 3.4 vCPU-hours."]}}